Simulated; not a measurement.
{"material": "HfO2 with Ce on 6.25% of the cation sites, as a (001) film at +3% biaxial strain", "series": ["Fluorite oxides with 2 Ce on cation sites, in a cell of 32 formula units, as a (001) film at +3% strain: the host changes", "HfO2 with 2 X on cation sites, in a cell of 32 formula units, as a (001) film at +3% strain: the element X changes", "HfO2 with 2 Ce on cation sites, in a cell of 32 formula units, as a (001) film: the strain changes"], "method": "Plane-wave PAW DFT in our DFT code, with static nuclei, in a neutral periodic cell of 32 formula units, Hf30Ce2O64. Structures were searched with the learned potential PET-MAD, which also proposed the steps, and relaxed on r²SCAN+rVV10's forces at the k-point (¼, ¼, ¼). Values in r²SCAN, PBEsol and LDA are each relaxed again in that functional, on its own lattice, and HSE06's are single points on the r²SCAN+rVV10 structures. Energies, gaps and charges are taken on four k-points that include Γ, after a search for lower electronic states, which also tries spin in the main method, and in the others if the gap is narrow. A gap is between the last filled and the first empty level there, a defect's included. The smooth cutoff is centred at 570 eV, or 510 eV in HSE06. The film is a bulk cell with no surfaces, whose plane is held at this strain from the same composition's stress-free polar phase (positive is tensile). It can stretch and shear out of that plane. The polar phase's long axis is a, its polar and spacer layers alternate along b, and its polar axis is c. Space groups are those of the pure oxides. The starting state was tested for a plateau by relaxing its atoms further, towards 0.001 eV/Å, and then its cell if they moved, and any fall of over 0.5 meV per formula unit was kept. The reversed states and any minimum on a route weren't tested so. The cations are in one fixed quasi-random arrangement. Coordinations are Hoppe's effective ones, with their weighted bond lengths. The dopants' and vacancies' sites aren't searched again in the reversed state, so it can differ in energy. Uniform reversal is a climbing elastic band on which the rows of anions along c are held in step, as is the ions' net shift along a and b. The atoms are otherwise free. A barrier is its top over the starting state. That top wasn't tested for a second unstable direction, so a lower way may lie beside it. The polarisation is half the charge that a reversal moves along c, by Berry phases. Those phases, and the images' and the reversed state's energies, are at (¼, ¼, ¼). The steepest slope is the field along c at which the band's own path would run downhill throughout. Nothing is relaxed in a field, so it only estimates the intrinsic coercive field. Real films switch by nuclei and moving walls, at lower fields. The free path holds no atoms, and its barrier depends on the cell's size. It was searched with PET-MAD, on which its way between the saddles rests. The other methods have only the saddle that is highest in the main one.", "known_errors": ["The checks against measurements give mean differences, for r²SCAN+rVV10 unless another method is named. Our marks were set beforehand. A value's is in brackets, and changes between compositions or stresses have to be within 50% of their size, with 80% going the right way.", "The polarisation by the tetragonal route, against spontaneous ones inferred from Y-doped HfO2 films: 12% off on 3 values (mark 20%). This met our marks.", "That polarisation, against √3 times the remanent one of (111) HfO2 films with Ce, Y or Zr: 2.1 times as large on 5 values (mark 20%); the changes are 46% off; 2 of 2 go the right way. This missed our marks. A remanent value counts only the part of a film that is polar and switches.", "The steepest slope of a uniform reversal's energy against its polarisation, on the route where it's least, against the coercive fields along c of (111) HfO2 films with Ce, Y or Zr: 7.7 times as large on 5 values (mark 50%). This missed our marks. Films switch by nuclei and moving walls.", "Barriers have no measured values. Other dopants weren't checked, nor the effects of vacancies or strain.", "VASP's r²SCAN+rVV10 differs by 4% on 22 barriers (of 74 meV per formula unit on average).", "In undoped crystals, on 24 barriers (of 106 meV per formula unit on average), the differences from the RPA are 5% for r²SCAN+rVV10, 7% for r²SCAN, 5% for PBEsol, 9% for LDA and 12% for HSE06.", "The free path is searched twice, the second time harder, and the lower sound one is kept. ", "Our DFT code warns that the Berry phases' mesh is coarse, but 2×2×4 k-points changed 15 polarisations by 0.3% at most.", "Another quasi-random arrangement of the dopants changed 48 uniform barriers by 11% on average, and 37 meV per formula unit at most."], "doubts": ["Some of these results are doubtful; see the notes after them."], "starting_state": {"r²SCAN+rVV10": {"a_b_c_A": [5.409, 5.197, 4.991], "angles_deg": [89.7, 90.0, 90.0], "volume_per_cation_site_A3": 35.08, "by_element": {"Ce": {"coordination": 6.6, "bond_A": 2.287, "bader_charge_e": 2.42}, "Hf": {"coordination": 6.5, "bond_A": 2.145, "bader_charge_e": 2.73}, "O": {"coordination": 3.3, "bond_A": 2.152, "bader_charge_e": -1.36}}, "mean_anion_shifts_from_fluorite_A": {"tetragonal_along_a": 0.392, "polar_along_c": 0.24, "antipolar_along_c": 0.263}, "mean_stress_in_the_plane_GPa": 11.5}, "gap_eV": {"r²SCAN+rVV10": 2.23, "HSE06": 3.81}}, "uniform_reversal": {"by the tetragonal structure": {"motion": "The threefold oxygens go back through their fluorite sites, and the same layers end polar.", "barrier_meV_per_formula_unit": null, "polarisation_uC_per_cm2": {"r²SCAN+rVV10": 39.4, "r²SCAN": 34.9, "PBEsol": 39.8, "LDA": 44.5}, "reversed_state's_energy_meV_per_formula_unit": {"r²SCAN+rVV10": 3.4, "r²SCAN": 3.5, "PBEsol": 3.0, "LDA": 3.1}, "no_field": "The r²SCAN+rVV10 band left this route.", "r²SCAN+rVV10": {"tetragonal_minimum": "none, so the band may pass by other structures", "note": "A structure on the way lies below both polar states, so they're only metastable against it.", "anions'_mean_travel_against_the_cations_A": 0.48, "effective_charge_of_an_anion_over_that_travel_e": -1.8, "images": {"charge_switched_uC_per_cm2": [0.0, 5.1, 10.2, 15.6, 23.5, 29.9, 35.5, 37.8, 39.2, 39.2, 39.2, 39.2, 39.1, 39.3, 39.3, 39.3, 39.4, 39.4, 39.4, 40.3, 42.3, 47.6, 54.5, 62.1, 68.0, 73.5, 78.8], "energy_meV_per_formula_unit": [0.0, 4.5, 3.8, -6.7, -20.4, -44.0, -73.0, -85.6, -83.4, -67.3, -43.7, -17.4, 14.5, 35.0, 32.0, 11.7, -23.1, -59.8, -83.2, -89.5, -76.8, -49.3, -23.4, -3.9, 9.1, 8.7, 3.4], "largest_force_left_eV_per_A": 0.07}}, "top": {"r²SCAN+rVV10": {"a_b_c_A": [5.409, 5.197, 5.06], "angles_deg": [90.0, 83.0, 90.0], "volume_per_cation_site_A3": 35.3, "by_element": {"Ce": {"coordination": 7.0, "bond_A": 2.301, "bader_charge_e": 2.42}, "Hf": {"coordination": 5.9, "bond_A": 2.108, "bader_charge_e": 2.72}, "O": {"coordination": 3.0, "bond_A": 2.12, "bader_charge_e": -1.35}}, "mean_anion_shifts_from_fluorite_A": {"tetragonal_along_a": 0.372, "polar_along_c": 0.0, "antipolar_along_c": -0.003}, "mean_stress_in_the_plane_GPa": 5.9}, "gap_eV": {"r²SCAN+rVV10": 2.44, "HSE06": 3.93}}}, "with the layers changing roles": {"motion": "The spacer layers turn polar as the polar ones turn into spacers. Halfway is the Pbcn structure, or the tetragonal one where the antipolar shift vanishes.", "barrier_meV_per_formula_unit": {"r²SCAN+rVV10": 7.2, "r²SCAN": 2.1, "PBEsol": 5.7, "LDA": 12.8, "HSE06": 1.1}, "HSE06_along_the_band": {"about": "The r²SCAN+rVV10 top is image 17, where the start is 0. HSE06 was run on each inner image whose r²SCAN+rVV10 energy over the start is positive and exceeds 80% of HSE06's at that top, and its highest counts as its top. Its own path wasn't relaxed.", "energy_by_image_meV_per_formula_unit": {"1": 0.5, "2": 1.1, "3": -4.4, "16": -3.6, "17": 0.9, "18": 0.2}}, "polarisation_uC_per_cm2": {"r²SCAN+rVV10": 39.3, "r²SCAN": 34.8, "PBEsol": 39.7, "LDA": 44.4}, "steepest_slope_as_a_field_there_and_back_MV_per_cm": {"r²SCAN+rVV10": [23.7, 27.2], "r²SCAN": [24.3, 26.6], "PBEsol": [26.7, 28.8], "LDA": [28.6, 29.5]}, "reversed_state's_energy_meV_per_formula_unit": {"r²SCAN+rVV10": 0.0, "r²SCAN": 0.0, "PBEsol": 0.0, "LDA": 0.0}, "antipolar_shift_near_halfway_A": {"r²SCAN+rVV10": 0.3, "r²SCAN": 0.3, "PBEsol": 0.3, "LDA": 0.3}, "r²SCAN+rVV10": {"note": "A structure on the way lies below both polar states, so they're only metastable against it.", "anions'_mean_travel_against_the_cations_A": 0.479, "effective_charge_of_an_anion_over_that_travel_e": -1.8, "images": {"charge_switched_uC_per_cm2": [0.0, 3.1, 7.1, 10.6, 14.7, 21.0, 26.6, 31.9, 36.7, 38.7, 42.4, 47.7, 53.0, 57.6, 62.4, 65.0, 68.1, 71.3, 75.3, 78.6], "energy_meV_per_formula_unit": [0.0, 3.2, 7.2, 4.2, -6.4, -20.5, -36.5, -57.8, -81.9, -93.9, -80.7, -54.5, -33.9, -22.3, -13.2, -2.9, 4.9, 7.2, 3.1, 0.0], "largest_force_left_eV_per_A": 0.06}}, "top": {"r²SCAN+rVV10": {"a_b_c_A": [5.409, 5.197, 5.018], "angles_deg": [89.6, 92.0, 90.0], "volume_per_cation_site_A3": 35.25, "by_element": {"Ce": {"coordination": 6.6, "bond_A": 2.281, "bader_charge_e": 2.42}, "Hf": {"coordination": 6.2, "bond_A": 2.129, "bader_charge_e": 2.73}, "O": {"coordination": 3.2, "bond_A": 2.138, "bader_charge_e": -1.36}}, "mean_anion_shifts_from_fluorite_A": {"tetragonal_along_a": 0.406, "polar_along_c": -0.198, "antipolar_along_c": 0.263}, "mean_stress_in_the_plane_GPa": 9.0}, "gap_eV": {"r²SCAN+rVV10": 2.29, "HSE06": 3.87}}}, "across the cation planes": {"motion": "The threefold oxygens go on through a plane of cations, by the Pbcm structure. That moves charge the opposite way to the other two routes.", "barrier_meV_per_formula_unit": {"r²SCAN+rVV10": 172.5, "r²SCAN": 198.2, "PBEsol": 172.4, "LDA": 154.4, "HSE06": 214.9}, "polarisation_uC_per_cm2": {"r²SCAN+rVV10": 74.7, "r²SCAN": 78.6, "PBEsol": 74.4, "LDA": 71.6}, "steepest_slope_as_a_field_there_and_back_MV_per_cm": {"r²SCAN+rVV10": [15.8, 15.9], "r²SCAN": [17.3, 17.3], "PBEsol": [15.8, 15.9], "LDA": [15.3, 15.4]}, "reversed_state's_energy_meV_per_formula_unit": {"r²SCAN+rVV10": -0.1, "r²SCAN": -0.1, "PBEsol": -0.1, "LDA": -0.1}, "r²SCAN+rVV10": {"anions'_mean_travel_against_the_cations_A": 0.769, "effective_charge_of_an_anion_over_that_travel_e": -2.13, "images": {"charge_switched_uC_per_cm2": [0.0, 8.6, 19.1, 34.0, 53.2, 74.7, 97.1, 116.3, 130.6, 140.9, 149.4], "energy_meV_per_formula_unit": [0.0, 9.4, 39.5, 90.7, 147.0, 172.3, 144.8, 87.4, 38.3, 9.2, -0.1], "largest_force_left_eV_per_A": 0.04}}, "top": {"r²SCAN+rVV10": {"a_b_c_A": [5.409, 5.197, 4.789], "volume_per_cation_site_A3": 33.66, "by_element": {"Ce": {"coordination": 6.9, "bond_A": 2.305, "bader_charge_e": 2.4}, "Hf": {"coordination": 6.5, "bond_A": 2.16, "bader_charge_e": 2.73}, "O": {"coordination": 3.2, "bond_A": 2.159, "bader_charge_e": -1.35}}, "mean_anion_shifts_from_fluorite_A": {"tetragonal_along_a": 0.375, "polar_along_c": 0.599, "antipolar_along_c": 0.599}, "mean_stress_in_the_plane_GPa": 13.6}, "gap_eV": {"r²SCAN+rVV10": 1.77, "HSE06": 3.34}}}}, "easiest_uniform_route": {"r²SCAN+rVV10": "with the layers changing roles", "r²SCAN": "with the layers changing roles", "PBEsol": "with the layers changing roles", "LDA": "with the layers changing roles", "HSE06": "with the layers changing roles"}, "lowest_free_path_found": {"search": "PET-MAD relaxed 14 paths, towards 3 reversed states. The one that was kept, by its r²SCAN+rVV10 top, began as the route with the layers changing roles, taken as a moving front. It has 2 high summits in PET-MAD, of which r²SCAN+rVV10 refined 2.", "barrier_meV_per_formula_unit": {"r²SCAN+rVV10": 6.5, "r²SCAN": 0.7, "PBEsol": 5.1, "LDA": 12.0}, "note": "Its rows of oxygen are in step at its top, as at a saddle of uniform reversal, though a single atom can lead the motion there.", "PET-MAD": {"deepest_well_on_the_way_under_both_polar_states_meV_per_formula_unit": 104}, "r²SCAN+rVV10": {"barrier_eV_per_cell": 0.21, "rows_of_oxygen_at_the_top": {"under a fifth of the way": 0, "on their way": 0, "over four fifths of the way": 16}}, "top": {"r²SCAN+rVV10": {"a_b_c_A": [5.409, 5.197, 5.019], "angles_deg": [89.6, 92.0, 90.0], "volume_per_cation_site_A3": 35.26, "by_element": {"Ce": {"coordination": 6.6, "bond_A": 2.281, "bader_charge_e": 2.42}, "Hf": {"coordination": 6.2, "bond_A": 2.129, "bader_charge_e": 2.73}, "O": {"coordination": 3.2, "bond_A": 2.138, "bader_charge_e": -1.36}}, "mean_anion_shifts_from_fluorite_A": {"tetragonal_along_a": 0.406, "polar_along_c": -0.197, "antipolar_along_c": 0.262}, "mean_stress_in_the_plane_GPa": 9.1}, "gap_eV": {"r²SCAN+rVV10": 2.3, "HSE06": 3.88}}}, "changes": {"from": "HfO2 with Ce on 6.25% of the cation sites, as a (001) film at 0% biaxial strain", "the barrier to uniform reversal with the layers changing roles, in meV per formula unit": "Not compared, as the two cases' bands pass by different structures halfway.", "the barrier to uniform reversal across the cation planes, in meV per formula unit": {"r²SCAN+rVV10": 5.9, "r²SCAN": 17.7, "PBEsol": 4.1, "LDA": -9.0, "HSE06": 18.3, "methods_agree_on_the_sign": "no"}, "the barrier on the lowest free path found, in meV per formula unit": {"r²SCAN+rVV10": -32.7, "r²SCAN": -38.5, "PBEsol": -30.3, "LDA": -25.6, "methods_agree_on_the_sign": "yes", "note": "The two paths lead to different reversed states, by different routes, which the methods can rank differently. The two paths differ in kind, as only one has its rows in step at its top."}, "the polarisation that reverses by the tetragonal structure, in μC/cm²": {"r²SCAN+rVV10": -12.2, "r²SCAN": -14.6, "PBEsol": -11.9, "LDA": -9.4, "methods_agree_on_the_sign": "yes"}, "the polarisation that reverses across the cation planes, in μC/cm²": {"r²SCAN+rVV10": 5.3, "r²SCAN": 7.8, "PBEsol": 5.0, "LDA": 2.4, "methods_agree_on_the_sign": "yes"}}, "r²SCAN+rVV10_structure_at_the_top_with_the_layers_changing_roles": {"cell_A": [[10.818, 0.0, 0.0], [0.0, 10.395, 0.0], [-0.352, 0.063, 10.029]], "fractional_positions": {"Ce": "0.0107 0.9993 0.0291; 0.2345 0.4959 0.2745", "Hf": "0.0177 0.0061 0.5193; 0.9805 0.2672 0.2846; 0.9856 0.2612 0.7822; 0.0112 0.5063 0.0180; 0.0165 0.4940 0.5338; 0.9842 0.7606 0.2838; 0.9773 0.7577 0.7743; 0.2391 0.9911 0.2861; 0.2309 0.9894 0.7766; 0.2717 0.2439 0.0171; 0.2703 0.2550 0.5292; 0.2362 0.4912 0.7847; 0.2683 0.7613 0.0307; 0.2646 0.7501 0.5279; 0.5186 0.9936 0.0300; 0.5182 0.0052 0.5248; 0.4836 0.2590 0.2791; 0.4880 0.2585 0.7834; 0.5138 0.5022 0.0256; 0.5176 0.4957 0.5321; 0.4867 0.7640 0.2862; 0.4798 0.7591 0.7807; 0.7363 0.9920 0.2851; 0.7297 0.9857 0.7804; 0.7665 0.2492 0.0259; 0.7674 0.2555 0.5302; 0.7293 0.4905 0.2804; 0.7339 0.4889 0.7845; 0.7652 0.7526 0.0307; 0.7645 0.7449 0.5211", "O": "0.1912 0.0983 0.1130; 0.0735 0.0966 0.3475; 0.1867 0.0956 0.6012; 0.0858 0.1070 0.8530; 0.0833 0.3801 0.1603; 0.1340 0.3524 0.4136; 0.1064 0.3652 0.6637; 0.1446 0.3632 0.9129; 0.1765 0.6018 0.0901; 0.0709 0.6059 0.3700; 0.1842 0.5945 0.6095; 0.0696 0.5942 0.8450; 0.1176 0.8546 0.1659; 0.1439 0.8671 0.4155; 0.0871 0.8778 0.6624; 0.1424 0.8571 0.9046; 0.4387 0.1511 0.1065; 0.3273 0.1531 0.3622; 0.4358 0.1556 0.6111; 0.3297 0.1493 0.8526; 0.3494 0.3702 0.1544; 0.3974 0.3858 0.4116; 0.3560 0.3866 0.6602; 0.3945 0.3871 0.9076; 0.4284 0.6511 0.1169; 0.3269 0.6684 0.3592; 0.4333 0.6529 0.6083; 0.3251 0.6511 0.8635; 0.3620 0.8903 0.1608; 0.3941 0.8959 0.4117; 0.3403 0.8742 0.6638; 0.3914 0.8900 0.9096; 0.6868 0.0936 0.1109; 0.5779 0.0988 0.3554; 0.6860 0.0979 0.6090; 0.5785 0.0981 0.8624; 0.5926 0.3746 0.1621; 0.6427 0.3600 0.4091; 0.6066 0.3631 0.6601; 0.6421 0.3598 0.9102; 0.6792 0.5970 0.1067; 0.5737 0.6007 0.3642; 0.6830 0.5941 0.6111; 0.5727 0.5959 0.8553; 0.6080 0.8631 0.1599; 0.6419 0.8628 0.4105; 0.5881 0.8765 0.6629; 0.6385 0.8557 0.9082; 0.9316 0.1674 0.1122; 0.8264 0.1524 0.3637; 0.9359 0.1578 0.6090; 0.8315 0.1432 0.8627; 0.8381 0.3805 0.1629; 0.8890 0.3956 0.4105; 0.8557 0.3862 0.6611; 0.8906 0.3846 0.9101; 0.9326 0.6574 0.1104; 0.8212 0.6552 0.3511; 0.9305 0.6524 0.6044; 0.8256 0.6432 0.8662; 0.8538 0.8840 0.1616; 0.8927 0.8901 0.4099; 0.8361 0.8712 0.6596; 0.8819 0.8803 0.9023"}}, "notes_on_the_results": {"doubts": ["In r²SCAN+rVV10 the band by the tetragonal structure falls into another phase, and has its top between two forms of that, so its top (34.8 meV per formula unit) isn't counted as this route's barrier, and nor are the other methods'.", "In r²SCAN+rVV10 the band with the layers changing roles passes through a structure 94 meV per formula unit below both polar states. The barrier that is given counts from the start, and the climb out of that structure is larger.", "In PET-MAD the free path passes through a structure 104 meV per formula unit below both polar states. The barrier that is given counts from the start, and the climb out of that structure is larger.", "The structure found as the free path's top lies no higher than an end of its path in HSE06 (-0.1 meV per formula unit), so it's no top there, and isn't given as a barrier."]}, "run_times": ["tighter r²SCAN+rVV10 relaxations of the phases in our DFT code, 5 runs (96 atoms): 58 to 286 s each on 8 vCPUs (AMD EPYC, Intel Xeon).", "one route's r²SCAN+rVV10 relaxations and elastic bands in our DFT code, with starts and steps from PET-MAD, 4 runs (96 atoms): 1,692 to 19,542 s each on 8 vCPUs (AMD EPYC, Intel Xeon).", "a search for paths with PET-MAD, and its r²SCAN+rVV10 saddles in our DFT code, 2 runs (96 atoms): 1,198 to 2,275 s each on 16 vCPUs (AMD EPYC).", "r²SCAN+rVV10 single points in our DFT code, with a search for lower electronic states and Bader charges (96 atoms): 2,156 s on 8 vCPUs (Intel Xeon).", "the phases, bands and saddle relaxed again in r²SCAN, in our DFT code, with steps from PET-MAD (96 atoms): 4,459 s on 8 vCPUs (Intel Xeon).", "tighter r²SCAN relaxations of the phases in our DFT code (96 atoms): 270 s on 8 vCPUs (AMD EPYC).", "r²SCAN single points in our DFT code, with a search for lower electronic states (96 atoms): 913 s on 8 vCPUs (AMD EPYC).", "the phases, bands and saddle relaxed again in PBEsol, in our DFT code, with steps from PET-MAD (96 atoms): 3,673 s on 8 vCPUs (Intel Xeon).", "tighter PBEsol relaxations of the phases in our DFT code (96 atoms): 313 s on 8 vCPUs (Intel Xeon).", "PBEsol single points in our DFT code, with a search for lower electronic states (96 atoms): 713 s on 8 vCPUs (Intel Xeon).", "the phases, bands and saddle relaxed again in LDA, in our DFT code, with steps from PET-MAD (96 atoms): 3,552 s on 8 vCPUs (Intel Xeon).", "tighter LDA relaxations of the phases in our DFT code (96 atoms): 249 s on 8 vCPUs (Intel Xeon).", "LDA single points in our DFT code, with a search for lower electronic states (96 atoms): 543 s on 8 vCPUs (AMD EPYC 9755).", "HSE06 single points in our DFT code, with a search for lower electronic states, 2 runs (96 atoms): 87 to 106 s each on one H100.", "r²SCAN+rVV10 single points in our DFT code, with a search for lower electronic states and Berry phases (96 atoms): 6,503 s on 8 vCPUs (Intel Xeon).", "r²SCAN single points in our DFT code, with a search for lower electronic states and Berry phases (96 atoms): 4,726 s on 8 vCPUs (AMD EPYC 9755).", "PBEsol single points in our DFT code, with a search for lower electronic states and Berry phases (96 atoms): 4,463 s on 8 vCPUs (AMD EPYC).", "LDA single points in our DFT code, with a search for lower electronic states and Berry phases (96 atoms): 3,228 s on 8 vCPUs (Intel Xeon)."]}